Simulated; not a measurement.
{"formula": "YbCo4P12", "space_group": "Im-3", "property": "electric field gradients and quadrupole couplings", "method": {"name": "r²SCAN", "program": "dft", "known_error": "In our tests on 74 crystals, none a known magnet or with a U, 83 quadrupole couplings lay typically 10% from the measured ones, but small ones can be far off, and in four salts with nearly degenerate d orbitals Fe's Mössbauer splittings were mostly 1.6 to 3 times too large."}, "notes": ["The gradients are for atoms at rest. Vzz is the tensor's principal value of largest size. A coupling is the size of eQVzz/h, for the isotope's tabulated quadrupole moment Q (Stone, IAEA, INDC(NDS)-0833, 2021).", "Spin–orbit coupling is left out, which can move the gradients at and beside Yb. In our tests it moved some heavy elements' by next to nothing, and Bi's in Bi₂Se₃ by over half.", "The gradients are those of the magnetic state, whose order, uneven filling of the orbitals or slight distortion can give a site a gradient or an asymmetry that the structure's symmetry forbids. Where it makes a site's atoms differ, the largest is given. An NQR line leaves out the hyperfine field of that order, which would split it.", "The remaining notes are on the crystal's structure and ground state.", "r²SCAN binds trivalent Yb too weakly, by about 0.6 eV for each Yb atom beyond its usual error, and divalent YbCl₂ by 0.4, in our tests against measurement. It also puts Yb's filled 4f levels too high, which narrows the gap of a compound of divalent Yb or closes it. r²SCAN puts the magnetic metals Cr, Fe and Co too low in energy beside many of their compounds, so one that has been made can seem unstable, most of all where that element is among its competing phases."], "caution": "Some of these results are doubtful; see the notes after them.", "structure": {"cell": {"a": 7.757}, "sites": [["Yb", "2a", 0, 0, 0], ["Co", "8c", 0.25, 0.25, 0.25], ["P", "24g", 0, 0.1474, 0.3526]], "relaxed_in": "r²SCAN", "starting_structure": "a calculated one from the Materials Project"}, "values": {"sites": {"Yb": {"Vzz_1e21_V_per_m2": 0.0}, "Co": {"Vzz_1e21_V_per_m2": -0.77, "asymmetry": 0.0, "Vzz_axis": "along ⟨111⟩", "isotope": "59Co", "quadrupole_coupling_size_MHz": 7.79, "highest_NQR_line_MHz": 1.67}, "P": {"Vzz_1e21_V_per_m2": -4.6, "asymmetry": 0.85}}}, "ground_state": {"method": "r²SCAN", "program": "dft", "energy_above_hull_meV_per_atom": 69, "magnetic_order": "ferromagnetic", "kind_of_order_is_decided_in_this_method": false}, "notes_on_the_results": {"notes": ["Among the atoms of Co, Vzz lies along 4 different directions.", "By Löwdin's projections, Co's d orbitals hold 7.96 electrons, and dxy + dx²−y² − (dxz + dyz)/2 − dz² is −0.08, with z along the axis of Vzz. These counts move charge from anions to cations, so they compare only between sites with like neighbours, and to about 0.03 electron. A positive imbalance makes Vzz more positive, but uneven p orbitals, which aren't counted, often outweigh it.", "At P, a coarser mesh of k-points may change the gradient by up to a quarter, or by 0.04 × 10²¹ V/m² where it is small.", "Where the asymmetry is near 1, Vzz's sign and axis say little.", "The remaining notes are on the crystal's structure and ground state.", "The magnetic order is undecided, since the lowest states are too close to rank with confidence. DFT often gives a metal weak moments that the real one lacks, so this one's may not be real."]}, "run_times": {"this_property": ["r²SCAN single point with electric field gradients, 2 runs (17 atoms, spin-polarised): 34 s (8×8×8 k-mesh) and 69 s (864 k-points) on 16 vCPUs (AMD EPYC).", "r²SCAN single point (17 atoms, 8×8×8 k-mesh, spin-polarised): 35 s on 16 vCPUs (AMD EPYC).", "Together these used 37 vCPU-minutes."]}}